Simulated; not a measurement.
{"formula": "SrMnF5", "space_group": "C2/c", "property": "refractive index and optical absorption", "method": {"name": "r²SCAN+U by independent particles, moved to HSE06's gap, without excitons, local fields, phonons or spin–orbit coupling", "program": "dft", "known_error": "We have no test on magnets, and in our tests on 54 other crystals with direct gaps over 1.2 eV, it missed the refractive index measured below the gap by 3% on average."}, "notes": ["In a magnet one shift for all transitions is crude, and those within an ion's own shell, which colour many such crystals, are missing.", "The onsets share the error of HSE06's gap. In our tests on 44 magnetic insulators of 3d metals, HSE06 missed the measured gap, mostly an edge of absorption, by 0.7 eV on average, and was usually too wide.", "Coordinates of k are in the reciprocal axes of the conventional cell.", "The remaining notes are on the crystal's structure and ground state.", "In our tests on five chlorides and bromides, the gap in r²SCAN with a U was up to 1.5 eV too narrow. We have tested no fluoride, whose gap may be several eV too narrow.", "r²SCAN+U can choose the wrong magnetic order, or give one to a crystal that really has none."], "caution": "The crystal's structure or ground state is in some doubt; see the notes after the results.", "structure": {"cell": {"a": 6.249, "b": 8.725, "c": 7.459, "beta": 100.32}, "sites": [["Sr", "4e", 0, 0.3832, 0.25], ["Mn", "4a", 0, 0, 0], ["F", "4e", 0, 0.1064, 0.25], ["F", "8f", 0.1128, 0.1778, 0.6062], ["F", "8f", 0.2048, 0.4382, 0.995]], "relaxed_in": "r²SCAN+U (U = 1.7 eV on Mn)", "starting_structure": "a calculated one from the Alexandria database"}, "values": {"refractive_index_at_long_wavelengths": 1.51, "electronic_permittivity": 2.27, "refractive_index_at_589_nm": 1.52, "refractive_index_at_589_nm_by_polarisation": {"at 9° from c": 1.48, "along b": 1.54, "nearly perpendicular to the bc plane": 1.54}, "birefringence_at_long_wavelengths": 0.06, "birefringence_at_589_nm": 0.064, "abbe_number": 58, "onset_of_direct_absorption_at_1_per_μm_eV": 4.21, "onset_above_band_gap_eV": 0.19, "onset_of_direct_absorption_at_10_per_μm_eV": 6.71, "direct_absorption_at_589_nm_per_μm": 0, "efficiency_of_an_ideal_solar_cell_0.5_μm_thick_by_direct_absorption_percent": 0.0}, "ground_state": {"method": "r²SCAN+U", "program": "dft", "energy_above_hull_meV_per_atom": 10, "magnetic_order": "antiferromagnetic"}, "notes_on_the_results": {"notes": ["Every transition is moved up by 1.81 eV, which makes the least direct gap 4.13 eV, as in HSE06. The band gap in HSE06 is 4.02 eV, and without phonons nothing is absorbed between the two.", "The transition across r²SCAN+U's least direct gap, at the zone-boundary point k = (0, 1, 0.5), is forbidden or nearly so: its Kane energy 2|p|²/m is under 0.01 eV. No transition at that point up to 3.0 eV higher has a mean Kane energy of 1 eV.", "Some polarisation reaches 1 per μm at 4.15 eV, and each has done so by 6.14 eV. But they don't all reach it at once until 6.36 eV.", "Up to 11 eV, the mean ε₂, smoothed, has 5 peaks, of which the lowest in energy and the most prominent are 1.3 at 7.3 eV, 1.6 at 8.4 eV, 1.6 at 9.2 eV and 1.6 at 10.6 eV.", "The remaining notes are on the crystal's structure and ground state.", "The crystal lies 10 meV per atom above another structure of this formula, one built by analogy with a form of CaMnF₅, in space group C2/c too but with its atoms arranged differently."]}, "run_times": {"this_property": ["HSE06 single point with band energies (14 atoms, 45 k-points, bands at 6 k-points, spin-polarised): 48 s on 16 vCPUs (AMD EPYC).", "r²SCAN+U single point with independent-particle optics, 2 runs (14 atoms, 216 k-points, spin-polarised): 49 s (1 k-point for the optics, 41 empty bands) and 23 min (63 empty bands) on 16 vCPUs (AMD EPYC).", "Together these used 6.5 vCPU-hours."]}}